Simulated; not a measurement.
{"formula": "Ca2ScSbO6", "space_group": "P2_1/m", "property": "elastic stiffness", "method": {"name": "r²SCAN, from the stresses under strains of about 1% with the atoms relaxed, at 0 K", "program": "dft", "known_error": "In our tests of r²SCAN on semiconductors and insulators without moments, the bulk modulus was typically 6% from the measured one (167 crystals), and the shear modulus 4%, mostly too high (57)."}, "notes": ["The constants are the independent ones, in Voigt's notation, with x along a and y in the plane of a and b.", "The first three moduli are a polycrystal's, as Hill's means of Reuss's and Voigt's bounds, and they give the sound speeds and the Debye temperature. The hydrostatic bulk modulus is a single crystal's, in the limit of zero pressure. The minimum conductivity is Cahill's estimate of what vibrations alone would carry in the same solid fully disordered, at high temperature, and isn't the crystal's.", "An elastically stable crystal can still have unstable vibrations.", "The values leave out spin–orbit coupling.", "The remaining notes are on the crystal's structure and ground state.", "The gap in r²SCAN is typically 20 to 30% too narrow, by our tests."], "caution": "The crystal's structure or ground state is in some doubt; see the notes after the results.", "values": {"bulk_modulus_GPa": 159, "shear_modulus_GPa": 91.7, "young_modulus_GPa": 231, "poisson_ratio": 0.26, "elastically_stable": true, "elastic_constants_GPa": {"C11": 261, "C12": 91.2, "C13": 113, "C22": 292, "C23": 92.4, "C33": 285, "C44": 101, "C55": 92.9, "C66": 86.2, "C15": -3.6, "C25": 1.7, "C35": 1.2, "C46": -1.9}, "density_g_per_cm3": 4.66, "hydrostatic_bulk_modulus_GPa": 159, "bulk_modulus_bounds_GPa": [159, 159], "shear_modulus_bounds_GPa": [91.2, 92.1], "universal_anisotropy_index": 0.05, "bulk_over_shear_modulus": 1.73, "young_moduli_along_x_y_z_GPa": [204, 249, 225], "linear_compressibilities_along_x_y_z_per_TPa": [2.27, 2.1, 1.93], "longitudinal_sound_speed_km_per_s": 7.76, "transverse_sound_speed_km_per_s": 4.43, "mean_sound_speed_km_per_s": 4.93, "debye_temperature_K": 637, "minimum_lattice_thermal_conductivity_W_per_m_K": 1.7}, "structure": {"cell": {"a": 5.497, "b": 7.847, "c": 5.662, "beta": 89.98}, "sites": [["Ca", "2e", 0.0175, 0.25, 0.5605], ["Ca", "2e", 0.4971, 0.25, 0.0439], ["Sc", "2a", 0, 0, 0], ["Sb", "2d", 0.5, 0, 0.5], ["O", "2e", 0.6037, 0.25, 0.4657], ["O", "2e", 0.906, 0.25, 0.9635], ["O", "4f", 0.2123, 0.0514, 0.3081], ["O", "4f", 0.3113, 0.0507, 0.7865]], "relaxed_in": "r²SCAN", "starting_structure": "a calculated one from the Open Quantum Materials Database"}, "ground_state": {"method": "r²SCAN", "program": "dft", "energy_above_hull_meV_per_atom": 31, "magnetic_order": "none"}, "notes_on_the_results": {"notes": ["The remaining notes are on the crystal's structure and ground state.", "The crystal lies 31 meV per atom above another structure of this formula, one from the Materials Project in space group P2_1/c."]}, "run_times": {"this_property": ["r²SCAN relaxation in a fixed cell for the elastic constants, 9 runs (20 atoms, 72 k-points): from 8 s (1 step) to 25 s (4 steps) on 16 vCPUs, summing to 2.4 min."]}}